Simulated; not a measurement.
{"formula": "FeCuZn3", "space_group": "P2_1/m", "property": "plasma frequency and Fermi velocity", "method": {"name": "r²SCAN", "program": "The DFT code and BoltzTraP2 26.3.1", "known_error": "In our tests on 28 metals, its plasma frequencies missed the measured ones by 13% in the median and were mostly too high, most of all in the magnets Fe and FeSn, at 1.7 and 2.6 times the measured."}, "notes": ["BoltzTraP2 interpolated the bands from 1628 irreducible k-points. The sums over the Fermi surface are at 300 K, without spin–orbit coupling. The plasma frequency is Drude's, unscreened. All electrons are taken to have one mean free path λ, which isn't calculated. Correlations that make electrons heavier are left out.", "These are the figures of the magnetic order that is given, and can change much with that order.", "The remaining notes are on the crystal's structure and ground state.", "r²SCAN puts the magnetic metals Cr, Fe and Co too low in energy beside many of their compounds, so one that has been made can seem unstable, most of all where that element is among its competing phases.", "r²SCAN can give a metal moments that are too large, or that the real one lacks, and can choose the wrong order."], "values": {"plasma_frequency_eV": 3.91, "rms_fermi_velocity_1e5_m_per_s": 4.72, "resistivity_times_mean_free_path_1e-16_ohm_m2": 16.5, "lowest_plasma_frequency_eV": 2.8, "highest_plasma_frequency_eV": 5.31, "resistivity_times_mean_free_path_along_best_axis_1e-16_ohm_m2": 9.62, "resistivity_times_mean_free_path_along_worst_axis_1e-16_ohm_m2": 29.1}, "structure": {"cell": {"a": 4.656, "b": 4.205, "c": 6.948, "beta": 109.1}, "sites": [["Fe", "2e", 0.034, 0.25, 0.4121], ["Cu", "2e", 0.4358, 0.25, 0.2022], ["Zn", "2e", 0.2424, 0.25, 0.7997], ["Zn", "2e", 0.6379, 0.25, 0.5999], ["Zn", "2e", 0.8405, 0.25, 0.0093]], "relaxed_in": "r²SCAN", "starting_structure": "a calculated one from the Alexandria database"}, "ground_state": {"method": "r²SCAN", "program": "dft", "energy_above_hull_meV_per_atom": 68, "magnetic_order": "antiferromagnetic"}, "notes_on_the_results": {"notes": ["The plasma frequency is 5.31 eV along b, 3.13 at 11° from the normal to the ab plane and 2.80 at 11° from a, with a root mean square of 3.91. On their own k-mesh, these sums have 0.34 states per eV and atom at the Fermi level.", "The resistivity times λ is 9.62 × 10⁻¹⁶ Ω m² along b, 22.9 at 14° from the normal to the ab plane and 29.1 at 14° from a, with a harmonic mean of 16.5."]}, "run_times": {"this_property": ["r²SCAN single point with band energies, 11 runs (20 atoms, 336 k-points, spin-polarised): from 41 s (bands at 88 k-points) to 1.7 min (bands at 320 k-points) on 16 vCPUs (AMD EPYC), summing to 13 min.", "BoltzTraP2, band interpolation and Boltzmann transport, 4 runs (20 atoms, 18 bands): from 5 s (88 irreducible k-points) to 15 s (1,628 irreducible k-points) on 4 vCPUs (Intel Xeon), summing to 32 s.", "Together these used 3.6 vCPU-hours."]}}